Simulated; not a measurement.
{"formula": "RbMnCl3", "space_group": "P6_3/mmc", "property": "phonon spectrum", "method": {"name": "harmonic phonons by finite displacements in r²SCAN+U+rVV10", "program": "Our DFT code for the forces and phonopy 4.13 for the interpolation, with our own scripts for the force constants and sums", "known_error": "In our tests of r²SCAN, 11 of 136 crystals with a measured structure had an imaginary mode, and in 7 crystals whose lowest mode was at 20i to 73i cm⁻¹, VASP's lay within 9 cm⁻¹ of it."}, "notes": ["The force constants are from frozen waves at 4 distinct wavevectors, on a superlattice that is at least 14 Å across.", "The LO–TO splitting is from Born charges and ε∞ found by perturbation theory in our DFT code with PBEsol+U, on the crystal as relaxed in PBEsol+U, with a U of 3.9 eV on Mn, so the longitudinal modes and the highest frequency are less sure than the rest.", "The zone's boundary is listed only where a wave doubles the cell.", "The dispersion's lines are in the reciprocal axes of the conventional cell, and run from Γ up to the wave that doubles the primitive cell. A point with * is interpolated, which is least sure for the lowest branches, and can make a real mode imaginary. At ζ = 0 the longitudinal modes have their shift for that direction.", "A negative frequency is an imaginary one.", "The remaining notes are on the crystal's structure and ground state.", "In our tests on five chlorides and bromides, the gap in r²SCAN with a U was up to 1.5 eV too narrow.", "r²SCAN+U+rVV10 can choose the wrong magnetic order, or give one to a crystal that really has none."], "caution": "Some of these results are doubtful; see the notes after them.", "values": {"has_imaginary_modes": true, "most_imaginary_frequency_cm-1": -15, "most_imaginary_at": "Γ", "highest_frequency_cm-1": 313, "optical_frequencies_at_gamma_cm-1": [-15, -15, -8, 26, 26, 28, 28, 39, 46, 46, 50, 50, 51, 52, 54, 55, 55, 56, 57, 57, 57, 58, 58, 63, 63, 65, 65, 73, 73, 79, 79, 79, 86, 91, 92, 94, 95, 95, 110, 110, 112, 112, 116, 119, 119, 132, 132, 133, 133, 133, 133, 135, 144, 144, 144, 147, 147, 152, 152, 155, 157, 164, 164, 171, 177, 177, 188, 188, 189, 210, 212, 212, 219, 219, 228, 228, 238, 249, 249, 250, 250, 262, 263, 287, 311, 311, 313], "frequencies_at_zone_boundary_cm-1": {"A": [-2, -2, -2, -2, 22, 22, 22, 22, 23, 23, 37, 37, 51, 51, 52, 52, 52, 52, 54, 54, 58, 58, 58, 58, 65, 65, 65, 65, 68, 68, 69, 69, 75, 75, 75, 75, 91, 91, 104, 104, 104, 104, 112, 112, 112, 112, 121, 121, 132, 132, 132, 132, 142, 142, 142, 142, 143, 143, 151, 151, 151, 151, 158, 158, 166, 166, 166, 166, 184, 184, 201, 201, 201, 201, 225, 225, 225, 225, 238, 238, 250, 250, 250, 250, 263, 263, 310, 310, 313, 313], "M": [20, 24, 43, 44, 46, 46, 46, 48, 49, 49, 52, 52, 55, 56, 56, 57, 57, 58, 60, 61, 62, 63, 63, 66, 69, 70, 70, 72, 74, 79, 79, 81, 84, 92, 92, 100, 101, 101, 102, 104, 106, 106, 107, 110, 110, 111, 111, 115, 115, 118, 125, 129, 134, 134, 139, 139, 142, 145, 147, 151, 156, 158, 159, 162, 163, 165, 169, 176, 177, 188, 189, 194, 205, 213, 219, 228, 228, 232, 247, 247, 248, 248, 248, 256, 256, 267, 285, 296, 299, 305], "L": [22, 22, 43, 43, 46, 46, 48, 48, 49, 49, 49, 49, 56, 56, 56, 56, 57, 57, 60, 60, 62, 62, 68, 68, 68, 68, 75, 75, 75, 75, 83, 83, 87, 87, 91, 91, 98, 98, 106, 106, 106, 106, 110, 110, 112, 112, 115, 115, 117, 117, 118, 118, 132, 132, 142, 142, 147, 147, 150, 150, 154, 154, 162, 162, 164, 164, 173, 173, 178, 178, 201, 201, 202, 202, 225, 225, 231, 231, 247, 247, 248, 248, 252, 252, 261, 261, 291, 291, 302, 302]}, "dispersion_cm-1": {"(ζ, 0, 0)": {"ζ = 0": [-15, -15, -8, 0, 0, 0, 26, 26, 28, 28, 39, 46, 46, 50, 50, 51, 52, 54, 55, 55, 56, 57, 57, 57, 58, 58, 63, 63, 65, 71, 73, 79, 79, 79, 79, 86, 91, 92, 94, 95, 95, 110, 112, 112, 115, 116, 119, 119, 132, 133, 133, 133, 133, 135, 144, 144, 144, 147, 147, 152, 152, 155, 156, 157, 164, 164, 171, 177, 177, 188, 188, 189, 210, 212, 213, 219, 219, 228, 228, 238, 249, 249, 250, 262, 263, 287, 293, 311, 311, 313], "ζ = 1/4*": [14, 22, 25, 29, 38, 41, 41, 43, 45, 48, 48, 50, 50, 51, 53, 54, 55, 56, 57, 57, 58, 58, 59, 60, 60, 63, 64, 69, 69, 72, 75, 78, 79, 84, 86, 87, 93, 95, 100, 102, 106, 107, 107, 109, 112, 115, 119, 122, 125, 126, 127, 128, 133, 135, 140, 141, 145, 146, 149, 150, 150, 156, 160, 161, 162, 166, 172, 173, 177, 184, 188, 203, 209, 213, 217, 218, 219, 228, 228, 240, 248, 249, 259, 259, 268, 280, 288, 297, 305, 309], "ζ = 1/2": [20, 24, 43, 44, 46, 46, 46, 48, 49, 49, 52, 52, 55, 56, 56, 57, 57, 58, 60, 61, 62, 63, 63, 66, 69, 70, 70, 72, 74, 79, 79, 81, 84, 92, 92, 100, 101, 101, 102, 104, 106, 106, 107, 110, 110, 111, 111, 115, 115, 118, 125, 129, 134, 134, 139, 139, 142, 145, 147, 151, 156, 158, 159, 162, 163, 165, 169, 176, 177, 188, 189, 194, 205, 213, 219, 228, 228, 232, 247, 247, 248, 248, 248, 256, 256, 267, 285, 296, 299, 305]}, "(ζ, ζ, 0)": {"ζ = 0": [-15, -15, -8, 0, 0, 0, 26, 26, 28, 28, 39, 46, 46, 50, 50, 51, 52, 54, 55, 55, 56, 57, 57, 57, 58, 58, 63, 63, 65, 71, 73, 79, 79, 79, 79, 86, 91, 92, 94, 95, 95, 110, 112, 112, 115, 116, 119, 119, 132, 133, 133, 133, 133, 135, 144, 144, 144, 147, 147, 152, 152, 155, 156, 157, 164, 164, 171, 177, 177, 188, 188, 189, 210, 212, 213, 219, 219, 228, 228, 238, 249, 249, 250, 262, 263, 287, 293, 311, 311, 313], "ζ = 1/3*": [45, 45, 45, 45, 47, 48, 48, 49, 50, 51, 55, 55, 55, 55, 58, 58, 59, 59, 60, 61, 61, 62, 65, 65, 67, 67, 76, 79, 80, 80, 85, 85, 85, 87, 87, 89, 98, 98, 102, 102, 103, 103, 104, 105, 105, 117, 117, 121, 122, 123, 123, 129, 129, 130, 136, 136, 137, 151, 151, 151, 158, 158, 160, 160, 164, 169, 169, 176, 176, 176, 198, 198, 207, 215, 216, 216, 229, 229, 246, 246, 247, 248, 250, 250, 275, 275, 284, 284, 297, 300], "ζ = 1/2": [20, 24, 43, 44, 46, 46, 46, 48, 49, 49, 52, 52, 55, 56, 56, 57, 57, 58, 60, 61, 62, 63, 63, 66, 69, 70, 70, 72, 74, 79, 79, 81, 84, 92, 92, 100, 101, 101, 102, 104, 106, 106, 107, 110, 110, 111, 111, 115, 115, 118, 125, 129, 134, 134, 139, 139, 142, 145, 147, 151, 156, 158, 159, 162, 163, 165, 169, 176, 177, 188, 189, 194, 205, 213, 219, 228, 228, 232, 247, 247, 248, 248, 248, 256, 256, 267, 285, 296, 299, 305]}, "(0, 0, ζ)": {"ζ = 0": [-15, -15, -8, 0, 0, 0, 26, 26, 28, 28, 39, 46, 46, 50, 50, 51, 53, 54, 55, 55, 57, 57, 57, 58, 58, 63, 63, 65, 65, 65, 73, 73, 79, 79, 79, 86, 91, 92, 94, 95, 95, 110, 110, 112, 112, 119, 119, 132, 132, 133, 133, 133, 133, 135, 139, 144, 144, 144, 147, 147, 152, 152, 155, 164, 164, 168, 171, 177, 177, 188, 188, 189, 212, 212, 219, 219, 228, 228, 238, 238, 249, 249, 250, 250, 262, 263, 308, 311, 311, 313], "ζ = 1/8*": [-15, -15, -5, 7, 7, 10, 24, 24, 28, 28, 37, 47, 47, 50, 50, 51, 53, 54, 54, 54, 57, 57, 58, 58, 58, 63, 63, 65, 65, 65, 73, 73, 78, 79, 79, 84, 86, 94, 96, 96, 100, 110, 110, 112, 112, 118, 118, 131, 131, 133, 133, 134, 135, 135, 140, 144, 144, 144, 148, 148, 152, 152, 155, 164, 164, 166, 174, 175, 175, 189, 189, 189, 211, 211, 220, 220, 228, 228, 238, 238, 249, 249, 250, 250, 262, 263, 309, 311, 311, 313], "ζ = 1/4*": [-15, -15, 9, 13, 13, 20, 20, 20, 27, 27, 33, 47, 48, 48, 50, 51, 53, 54, 54, 54, 58, 58, 58, 58, 61, 63, 63, 65, 65, 65, 73, 73, 75, 77, 78, 78, 88, 93, 98, 98, 107, 109, 109, 112, 112, 115, 115, 131, 131, 131, 133, 133, 138, 138, 141, 143, 143, 144, 148, 148, 152, 152, 155, 163, 164, 164, 172, 172, 177, 188, 193, 193, 208, 208, 222, 222, 227, 227, 238, 239, 249, 249, 250, 250, 262, 263, 309, 310, 312, 313], "ζ = 1/2": [-2, -2, -2, -2, 22, 22, 22, 22, 23, 23, 37, 37, 51, 51, 52, 52, 52, 52, 54, 54, 58, 58, 58, 58, 65, 65, 65, 65, 68, 68, 69, 69, 75, 75, 75, 75, 91, 91, 104, 104, 104, 104, 112, 112, 112, 112, 121, 121, 132, 132, 132, 132, 142, 142, 142, 142, 143, 143, 151, 151, 151, 151, 158, 158, 166, 166, 166, 166, 184, 184, 201, 201, 201, 201, 225, 225, 225, 225, 238, 238, 250, 250, 250, 250, 263, 263, 310, 310, 313, 313]}}, "density_of_states": {"bin_width_cm-1": 20, "percent_of_modes": [1, 4, 19, 12, 8, 11, 7, 10, 6, 3, 4, 4, 5, 2, 2, 2], "percent_imaginary": 0.1}, "mean_frequency_cm-1": null, "zero_point_energy_meV_per_atom": null, "vibrational_entropy_J_per_K_mol_atoms": null, "isochoric_heat_capacity_J_per_K_mol_atoms": null}, "structure": {"cell": {"a": 7.115, "c": 17.742}, "sites": [["Rb", "2b", 0, 0, 0.25], ["Rb", "4f", "1/3", "2/3", 0.086], ["Mn", "2a", 0, 0, 0], ["Mn", "4f", "1/3", "2/3", 0.6614], ["Cl", "6h", 0.5042, 0.0084, 0.25], ["Cl", "12k", 0.1659, 0.3318, 0.5821]], "relaxed_in": "r²SCAN+U+rVV10 (U = 1.7 eV on Mn)", "starting_structure": "a calculated one from the Materials Project"}, "ground_state": {"method": "r²SCAN+U+rVV10", "program": "our DFT code", "energy_above_hull_meV_per_atom": 0, "magnetic_order": "antiferromagnetic"}, "notes_on_the_results": {"notes": ["There are imaginary modes at 2 of the 4 wavevectors that were calculated. The lowest calculated mode is 15i cm⁻¹ at Γ. It has 94% of its kinetic energy on Cl. Cl moves furthest. So the crystal would probably distort at 0 K, unless zero-point motion prevents it. Heat can make such a structure stable, which harmonic phonons can't show.", "The optical frequencies at Γ are without the shift of the longitudinal modes, which takes none above the highest.", "The sums over the modes don't count as values, since they need every mode to be real. With every imaginary mode, which is 0.1% of all, taken as a real one of the same size, the sums over the zone give a mean frequency of 129 cm⁻¹, a zero-point energy of 24.0 meV per atom, and at 298 K an entropy of 42.0 and a heat capacity of 23.9 J/(K·mol of atoms).", "The forces are those of its calculated antiferromagnetic order at 0 K."]}, "run_times": {"this_property": ["Our DFT code, r²SCAN+U+rVV10 single point, 50 runs (spin-polarised): from 22 s (30 atoms, 24 k-points) to 2.3 min (60 atoms, 12 k-points) on 16 vCPUs, summing to 50 min.", "Our DFT code, PBEsol+U single point (30 atoms, 32 k-points, spin-polarised): 27 s on 4 vCPUs (AMD EPYC).", "Our DFT code, PBEsol+U single point (30 atoms, 81 k-points, spin-polarised): 20 s on 16 vCPUs (AMD EPYC).", "Our DFT code, PBEsol+U relaxation (30 atoms, 32 k-points, spin-polarised, 5 steps): 21 s on 16 vCPUs (AMD EPYC).", "Our DFT code, PBEsol+U single point with band energies, 2 runs (30 atoms, 81 k-points, spin-polarised): 47 s (bands at 34 k-points) and 47 s (bands at 39 k-points) on 16 vCPUs (AMD EPYC).", "Our DFT code, PBEsol+U DFPT permittivity and Born charges with their ground state (30 atoms, 32 k-points, further k-points of its own for the field's response, spin-polarised): 1.8 min on 16 vCPUs (AMD EPYC).", "phonopy, phonon spectrum and thermal properties from given force constants (30 atoms): 5 s on 4 vCPUs (AMD EPYC).", "phonopy, phonon density of states from given force constants (30 atoms): 2 s on 4 vCPUs (AMD EPYC).", "phonopy, phonon dispersion from given force constants (30 atoms): 2 s on 4 vCPUs (AMD EPYC).", "Together these used 14 vCPU-hours."]}}